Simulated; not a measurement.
{"subject": "GaAs with Tl on 1.56% of the Ga sites (3.4×10²⁰ cm⁻³)", "series": ["Dopants on 1.56% of the Ga sites of GaAs (3.4×10²⁰ cm⁻³)", "Tl on Ga in GaAs"], "host": {"name": "GaAs", "space_group": "F-43m", "conventional_vectors_ang": {"a": [5.668, 0.0, 0.0], "b": [0.0, 5.668, 0.0], "c": [0.0, 0.0, 5.668]}, "about": "Its lattice was relaxed beforehand in our DFT code, with r²SCAN.", "conduction_edge_at": "Γ", "valence_edge_at": "Γ"}, "cell": {"about": "One neutral dopant in a periodic cell with the undoped lattice, so the dopants form an ordered array, all of them substitutional, with no pairs, clusters or compensating defects. It doesn't show whether so much can be dissolved, or how much of it would be active in a real sample. In particular, one neutral dopant can't form a negative DX centre by taking another's electron.", "formula": "Ga63As64Tl", "nearest_dopants_apart_ang": 16.0, "vectors_ang": [[0.0, 11.336, 11.336], [11.336, 0.0, 11.336], [11.336, 11.336, 0.0]]}, "structure": {"method": "r²SCAN in VASP 6.6.1 (our patched build), on a k-mesh of 3×3×3, through Γ, with our own optimiser. PBEsol first relaxed 6 starts with no symmetry in a cell of 64 atoms: the dopant on its site, with its neighbours moved out or in, with a bond broken in either of two ways, and shaken. r²SCAN then relaxed the lowest few there, each with the symmetry that it nearly had, and the best once more with no symmetry and a bond stretched. The lowest, and up to three others that might be lower at this concentration, were then relaxed in this cell. A form with less symmetry is taken only if it's lower by about 0.03 eV. In r²SCAN, a dopant whose valence differs from the replaced atom's began with a moment, and unless one is given lost it, or was lower without it. A hybrid's own relaxation, which wasn't run, might trap a carrier that this leaves free.", "site": "Ga site, beside 4 As", "point_group": "-43m", "keeps_the_site's_symmetry": true, "dopant's_move_ang": 0.0, "bonds_ang": ["As 2.628", "As 2.628", "As 2.628", "As 2.628"], "the_replaced_atom's_bonds_ang": ["As 2.454", "As 2.454", "As 2.454", "As 2.454"], "atoms_near_the_dopant_ang": ["Tl 0.000 0.000 0.000", "As 1.517 -1.517 -1.517", "As -1.517 -1.517 1.517", "As 1.517 1.517 1.517", "As -1.517 1.517 -1.517", "Ga 2.863 2.863 0.001", "Ga -2.863 -2.863 0.001", "Ga 2.863 0.001 2.863", "Ga -0.001 -2.863 2.863", "Ga -2.863 0.001 -2.863", "Ga -0.001 2.863 -2.863", "Ga 0.001 2.863 2.863", "Ga -2.863 -0.001 2.863", "Ga -2.863 2.863 -0.001", "Ga 0.001 -2.863 -2.863", "Ga 2.863 -0.001 -2.863", "Ga 2.863 -2.863 -0.001"]}, "lattice_strain": {"method": "r²SCAN in VASP 6.6.1 (our patched build): the doped cell's stress, less the undoped cell's and corrected for the plane waves' cutoff and the forces left on its atoms, over the host's stiffness. This is the strain that would free the cell, to first order, averaged over the dopant's orientations. It includes the free carriers' own effect. The bands below are at the undoped lattice, and the gap's further change is the undoped host's under this strain, in r²SCAN.", "known_error": "Against measured lattices, for 17 dopants in Si, Ge, diamond, GaAs, GaSb and two oxides, the median error in the strain over the dopants' density was 0.25 Å³, or 9%, with every sign right, which passed our check. In those oxides, Nb's in SrTiO₃ was 1% too large, and Sn's in In₂O₃ 37% too small. It has no layered host.", "mean_linear_strain_percent": 0.157, "linear_strain_over_the_dopants'_density_ang3": 4.56, "gap's_further_change_eV": -0.038}, "bands": {"method": "Each method is a self-consistent run in VASP 6.6.1 (our patched build) on the structure above, with a Gaussian smearing of 0.08 eV and no spin–orbit coupling. Our own script unfolds its orbitals by projecting them on the host's Bloch states. A doped cell's band edge is where most of the weight of the host's edge state has gone, so the dopant's own states may lie in the gap beyond it. Where the dopant splits degenerate states, an edge or valley is the mean of those that fold onto one k-point of the cell. Changes are from the same cell with no dopant, and an edge's own shift is against the mean potential at the cores of the host's atoms beyond the dopant's neighbours. A share on an atom is that of the weight within all the atoms' spheres. Carriers count as free where over half of their orbital (or 35%, if that gives a whole number of them) lies on the host's few states nearest the edge, or nearly all on its nearest dozen, and the edge itself holds some. Two filled orbitals that share one such state evenly count as one. The plane waves reach 430 eV, with the PAW files As_GW, Ga_d_GW and Tl_d_GW. The array folds host states near the conduction edge onto each other, and the dopant's self-consistent potential mixes them. The scattering potential is the root-mean-square matrix element between those that first become nearly level, about 0.43 eV from the edge and 0.96 Å⁻¹ apart, times the cell's volume. Where a second band is nearly level at the same wavevector, the mean includes the element with it too, which may be zero by symmetry. In the Born approximation the rate of scattering between them goes as its square. It isn't a mobility, and says nothing of scattering between other states. It's left out where the dopant mixes them strongly with further levels.", "known_error": "For 11 isovalent dopants in tetrahedral hosts and In₂O₃, HSE06's change of gap, with the lattice free, always had the measured sign, and a median error of 0.02 eV, or 18% (15 to 34% in the meta-GGAs). It missed our check on the differences between one host's dopants. In our tests on F in ZnO and Al in Si, a cutoff of 620 eV with finer grids moved the meta-GGAs' change of gap, Fermi level and mass by at most 1%. For Al in 54 atoms of Si, a finer k-mesh moved HSE06's by 3%, 1% and under 1%. The array's shape matters. For 147 dopants in two shapes of cell, scaled to one concentration, r²SCAN's change of gap differed by a median of 0.012 eV (28% of it), and for one in ten by over 0.04 eV, or more than its own size. ", "r²SCAN, a meta-GGA": {"k_mesh": "3×3×3, through Γ", "spin": "It was run without spin.", "outcome": "It gives no free carriers.", "gap_change_eV": -0.021, "conduction_edge": {"shift_eV": -0.004, "weight_kept_percent": 100, "on_the_dopant_percent": 0.9}, "valence_edge": {"shift_eV": 0.018, "weight_kept_percent": 98, "on_the_dopant_percent": 0.9}, "gap_between_the_cell's_filled_and_empty_bands_at_the_k_points_run_eV": 0.905, "next_valleys": [{"band": "conduction", "at": "L", "from_the_edge_when_undoped_eV": 0.41, "change_eV": 0.0}], "conduction_band_at_the_level_that_one_electron_for_each_dopant_would_reach": {"slope_over_the_undoped_band's": 1.0, "at_each_pair_of_k_points": [1.0, 1.0, 1.0, 1.0], "with_only_the_seven_nearest_put_down_to_the_array": 1.0, "with_the_array's_own_slowing": 1.0, "weight_kept_percent": 99, "on_the_dopant_percent": 1.5, "mostly_in_its_shell": "s", "on_the_replaced_atom_when_undoped_percent": 0.9}, "scattering_potential_for_electrons_eV_ang3": 12.0}, "TASK, a meta-GGA made for band gaps": {"k_mesh": "3×3×3, through Γ", "spin": "It was run without spin.", "outcome": "It gives no free carriers.", "gap_change_eV": -0.032, "conduction_edge": {"shift_eV": -0.012, "weight_kept_percent": 100, "on_the_dopant_percent": 1.7}, "valence_edge": {"shift_eV": 0.02, "weight_kept_percent": 98, "on_the_dopant_percent": 0.9}, "gap_between_the_cell's_filled_and_empty_bands_at_the_k_points_run_eV": 1.51, "next_valleys": [{"band": "conduction", "at": "L", "from_the_edge_when_undoped_eV": 0.338, "change_eV": -0.003}], "conduction_band_at_the_level_that_one_electron_for_each_dopant_would_reach": {"slope_over_the_undoped_band's": 0.99, "at_each_pair_of_k_points": [0.99, 0.99, 0.99, 0.98], "with_only_the_seven_nearest_put_down_to_the_array": 0.98, "with_the_array's_own_slowing": 0.97, "weight_kept_percent": 98, "on_the_dopant_percent": 3.9, "mostly_in_its_shell": "s", "on_the_replaced_atom_when_undoped_percent": 1.0}, "scattering_potential_for_electrons_eV_ang3": 21.0}, "LAK, a meta-GGA made for gaps and bonding": {"k_mesh": "3×3×3, through Γ", "spin": "It was run without spin.", "outcome": "It gives no free carriers.", "gap_change_eV": -0.029, "conduction_edge": {"shift_eV": -0.008, "weight_kept_percent": 100, "on_the_dopant_percent": 1.3}, "valence_edge": {"shift_eV": 0.022, "weight_kept_percent": 98, "on_the_dopant_percent": 1.1}, "gap_between_the_cell's_filled_and_empty_bands_at_the_k_points_run_eV": 1.386, "next_valleys": [{"band": "conduction", "at": "L", "from_the_edge_when_undoped_eV": 0.271, "change_eV": 0.0}], "conduction_band_at_the_level_that_one_electron_for_each_dopant_would_reach": {"slope_over_the_undoped_band's": 0.99, "at_each_pair_of_k_points": [1.0, 0.99, 0.99, 0.99], "with_only_the_seven_nearest_put_down_to_the_array": 0.99, "with_the_array's_own_slowing": 0.99, "weight_kept_percent": 99, "on_the_dopant_percent": 2.2, "mostly_in_its_shell": "s", "on_the_replaced_atom_when_undoped_percent": 0.9}, "scattering_potential_for_electrons_eV_ang3": 10.0}, "no_result": {"HSE06": "It wasn't run in this cell."}, "agreement": "The methods agree on the number of free carriers. At the undoped lattice the gap narrows in r²SCAN, TASK and LAK."}, "run_times": ["PBEsol relaxation of a doped cell in VASP, 6 runs (64 atoms): 184 to 625 s each on 8 vCPUs (AMD EPYC, Intel Xeon).", "r²SCAN relaxation of a doped cell in VASP, 3 runs (64 to 128 atoms): 897 to 8,761 s each on 32 vCPUs (AMD EPYC, Intel Xeon).", "r²SCAN bands of the doped cell in VASP (128 atoms): 4,895 s on 32 vCPUs (AMD EPYC).", "r²SCAN bands of the undoped cell in VASP (128 atoms): 3,334 s on 32 vCPUs (Intel Xeon).", "TASK bands of the doped cell in VASP (128 atoms): 2,606 s on 32 vCPUs (AMD EPYC).", "TASK bands of the undoped cell in VASP (128 atoms): 2,604 s on 32 vCPUs (AMD EPYC).", "LAK bands of the doped cell in VASP (128 atoms): 3,098 s on 32 vCPUs (Intel Xeon).", "LAK bands of the undoped cell in VASP (128 atoms): 3,151 s on 32 vCPUs (AMD EPYC).", "r²SCAN stress of the doped cell in VASP (128 atoms): 3,663 s on 32 vCPUs (Intel Xeon).", "r²SCAN stress of the undoped cell in VASP (128 atoms): 3,345 s on 32 vCPUs (AMD EPYC)."]}